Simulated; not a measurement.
{"material": "amorphous SiO₂/largely crystalline HfO₂ with an oxide layer of Ti, at 3.6×10¹⁴ cations/cm²", "family": "thinner and thicker dipole layers between amorphous silica and largely crystalline hafnia", "design": {"dopant": "Ti", "codopant": null, "share": 50, "cations": 4}, "added_cations_1e14_per_cm2": {"Ti": 3.63}, "method": "Learned potentials made this structure. NEP89 quenched the two films, and PET-MAD relaxed them, and then, with every mass set to 25 u, melted the middle of the stack at 5000 K, held it at 3200 K for 4.5 ps, cooled it to 1400 K in 9 ps and then to 100 K, and relaxed it. r²SCAN at 500 eV (PAW, Γ point, dipole correction) then relaxed it for up to 12 steps, towards 0.12 eV/Å. Atoms tagged 0 stayed where the potentials put them, and those tagged 2 moved as one body. The undoped stacks' and crystalline oxides' values were calculated beforehand in the DFT code, with the same PAW files. A threshold shift is the vacuum step of a blank, which is the same stack with a layer of HfO₂, less this stack's. The blank's layer has as many cations as this one. What HSE06 adds to the blank is taken from a blank with eight. No cell was tested for whether bonds still join the silica to the hafnia.", "check_against_measurements": "At this dose the method failed its check. With La, Al and Y, mean shifts from the blank were 0.165 V off, where predicting no shift gives 0.166, though the three came out in the measured order. From the stack with no layer, which wasn't the check's zero, they were 0.05 V off. The measured values were interpolated or scaled from other doses, and the other elements and quantities are unchecked at this one. Measured with Ti alone, in other stacks: about +0.25 V for 1 nm of its oxide (Maeng et al., Applied Physics Letters 96, 082905, 2010).", "limits": "There is no silicon channel, gate metal or fixed charge, and the layer was put at the interface by hand. The potentials have no explicit long-range electrostatics. PET-MAD's energies favour large dipoles more than r²SCAN's do, so it probably exaggerates differences between layers. The slab's free faces can set its gap. The melt's height is fixed by an assumed volume for each oxide, which the added thickness mostly repeats.", "note": "This is one small glass. Its step scatters from glass to glass by 0.6 to 1.2 V, depending on the layer, so only the mean of many is a prediction. A state's shares are as the DFT code divides it among the atoms, and another division would give other shares.", "zero_of_the_shifts": "The blank only adds HfO₂ to HfO₂, which should shift nothing, yet its vacuum step lies 0.21 ± 0.05 V from that of the stack with no layer, for an unknown cause. So the zero of these shifts is unsure by about that much, and those from the blank were mostly more negative than the measured ones. This layer's mean shift is negative from the blank and positive from the stack with no layer, so the calculation doesn't show which way it moves a threshold.", "threshold_shift_of_all_cells_V": {"mean": -0.083, "standard_error": 0.065, "cells": 126, "mean_from_the_stack_with_no_layer": 0.122}, "r2SCAN": {"vacuum_step_hafnia_less_silica_eV": -0.714, "slab_gap_eV": 2.594, "highest_filled_state_shares": {"O": 0.96, "Si": 0.0, "Hf": 0.04, "Ti": 0.0}, "lowest_empty_state_shares": {"O": 0.22, "Si": 0.0, "Hf": 0.06, "Ti": 0.72}, "threshold_shift_V": -0.66, "largest_force_left_eV_per_angstrom": 0.091, "dopants": {"Ti": {"effective_coordination_number": 3.95, "oxygen_bond_angstrom": 1.844, "share_of_its_oxygens_on_Si": 0.25, "share_of_its_oxygens_on_Hf": 0.69}}, "Si_O_Si_bridges": 40, "oxygens_on_one_Si": 16, "O_O_bonds": 0}, "structure_from_the_learned_potentials": {"cell_angstrom": [10.5, 10.5, 28.0], "elements": "O O O O Si O Si O O O O O Si O O Si Si Si O Si Si O O O Si O Si O O Si O O O Si O O O O O Si Si O O Si O O O O O Si Si O O O O O O Si Si O Si O O O Si Si O O Si O O Si O Hf Hf O O O O O O O O O O O O Hf O O Hf Hf O O O Hf Hf O O Hf O Hf Hf O Hf Hf Hf Hf O O Hf O Hf O O O O O O O O O O Hf O O O O Hf Hf Hf Hf O O O O Hf O Hf O O Hf O O Ti O O O O O Ti Ti Ti O O O", "tags": "010011110010000101000110111100010010000011101100100010111111000110101101212112222211122112221222111211121121112222121111211121222112122222212111111111111111", "positions_angstrom": [[7.958, 3.794, 7.756], [7.714, 0.639, 10.114], [5.118, 6.359, 5.456], [9.864, 5.05, 6.205], [2.911, 9.744, 9.658], [0.818, 2.898, 9.907], [4.507, 4.075, 10.409], [8.654, 9.635, 12.286], [9.252, 0.925, 7.907], [0.346, 1.408, 5.774], [9.743, 8.912, 14.437], [6.62, 9.999, 7.77], [1.799, 3.466, 8.718], [5.679, 4.941, 7.545], [5.818, 0.955, 5.597], [3.826, 6.375, 12.174], [1.825, 1.175, 6.452], [8.427, 8.6, 13.563], [1.164, 7.209, 6.663], [4.845, 2.131, 6.148], [5.746, 4.946, 5.912], [5.996, 3.749, 9.782], [4.712, 3.332, 11.88], [1.703, 10.051, 6.457], [0.869, 1.385, 10.53], [5.621, 10.208, 12.19], [0.924, 7.432, 12.074], [8.182, 7.158, 12.912], [5.318, 7.782, 7.785], [0.31, 5.913, 7.237], [3.46, 8.271, 6.111], [0.282, 3.37, 14.008], [8.858, 8.914, 8.936], [5.643, 9.071, 8.719], [3.419, 9.052, 11.033], [2.117, 8.838, 8.536], [7.311, 4.863, 5.447], [4.976, 3.59, 5.396], [1.847, 2.175, 7.74], [2.095, 8.552, 6.938], [9.334, 7.428, 9.573], [1.3, 2.466, 17.401], [7.209, 2.666, 12.435], [9.296, 1.217, 6.278], [1.093, 8.994, 12.455], [3.274, 3.676, 9.431], [4.357, 10.012, 9.037], [9.771, 6.56, 8.262], [8.155, 6.577, 10.348], [6.4, 3.652, 8.229], [5.002, 7.804, 6.185], [8.697, 2.614, 5.702], [2.335, 6.762, 11.728], [8.28, 0.032, 5.728], [10.26, 0.296, 10.091], [5.786, 3.976, 14.306], [9.109, 4.717, 12.128], [8.939, 0.031, 9.215], [6.066, 3.791, 12.684], [6.004, 8.569, 10.219], [6.719, 10.214, 6.132], [3.318, 1.574, 5.874], [5.481, 2.404, 7.658], [0.617, 1.487, 12.116], [4.488, 1.473, 15.867], [8.514, 4.124, 6.259], [2.243, 0.65, 10.063], [6.064, 8.851, 5.508], [8.054, 5.935, 11.848], [0.011, 7.442, 10.71], [1.253, 4.799, 7.969], [4.98, 8.896, 11.483], [6.295, 2.403, 20.781], [4.344, 9.38, 18.301], [7.76, 2.4, 22.173], [2.552, 8.902, 17.976], [7.754, 2.066, 17.536], [1.042, 5.903, 20.784], [1.043, 9.407, 20.78], [1.045, 2.406, 20.79], [9.018, 9.416, 20.583], [3.806, 7.657, 22.54], [4.803, 2.67, 16.959], [1.325, 0.452, 14.835], [10.076, 4.212, 18.843], [6.612, 4.148, 22.603], [3.77, 9.417, 20.584], [7.327, 0.649, 12.02], [4.332, 5.616, 10.826], [3.805, 4.155, 22.55], [5.182, 7.651, 21.074], [7.765, 5.9, 22.172], [5.088, 7.622, 18.993], [1.368, 7.656, 22.593], [9.021, 2.404, 20.591], [5.176, 0.653, 21.073], [1.833, 9.391, 16.224], [8.31, 3.978, 14.757], [0.406, 6.543, 13.363], [10.426, 0.656, 21.075], [0.073, 9.439, 16.952], [1.284, 2.434, 15.464], [9.316, 9.297, 18.401], [6.618, 7.651, 22.599], [3.952, 4.463, 15.184], [9.946, 2.345, 18.075], [7.765, 9.405, 22.169], [6.058, 2.395, 18.465], [5.285, 0.622, 18.909], [5.54, 4.249, 18.999], [2.515, 5.903, 22.169], [6.292, 9.402, 20.784], [2.513, 2.404, 22.178], [9.052, 4.155, 22.547], [10.169, 6.07, 16.389], [1.361, 0.653, 22.602], [5.195, 5.454, 16.47], [5.409, 8.545, 16.692], [10.252, 7.599, 18.936], [7.621, 4.949, 17.402], [9.052, 0.652, 22.548], [7.745, 7.457, 17.946], [1.99, 4.622, 15.547], [5.998, 6.03, 18.243], [6.609, 0.653, 22.599], [10.092, 0.588, 18.966], [3.803, 0.656, 22.546], [1.364, 4.157, 22.604], [10.43, 7.656, 21.071], [7.955, 0.952, 15.679], [0.097, 10.423, 13.297], [10.429, 4.152, 21.079], [9.759, 1.857, 16.09], [9.019, 5.906, 20.587], [9.057, 7.657, 22.54], [3.772, 5.901, 20.587], [2.514, 9.408, 22.168], [3.77, 2.408, 20.592], [5.177, 4.149, 21.078], [3.422, 2.396, 14.957], [6.294, 5.899, 20.788], [9.358, 5.966, 18.182], [7.907, 9.91, 16.997], [7.325, 6.7, 15.342], [9.169, 3.308, 13.322], [3.707, 0.176, 16.466], [7.251, 9.259, 14.519], [1.962, 7.585, 15.428], [3.753, 5.529, 13.56], [6.617, 5.234, 12.189], [7.05, 8.362, 16.215], [7.064, 5.0, 15.592], [0.929, 6.174, 15.087], [8.751, 1.228, 13.732], [4.86, 7.61, 12.459], [5.983, 1.16, 15.293]]}, "structure_after_r2SCAN": {"cell_angstrom": [10.5, 10.5, 28.0], "elements": "O O O O Si O Si O O O O O Si O O Si Si Si O Si Si O O O Si O Si O O Si O O O Si O O O O O Si Si O O Si O O O O O Si Si O O O O O O Si Si O Si O O O Si Si O O Si O O Si O Hf Hf O O O O O O O O O O O O Hf O O Hf Hf O O O Hf Hf O O Hf O Hf Hf O Hf Hf Hf Hf O O Hf O Hf O O O O O O O O O O Hf O O O O Hf Hf Hf Hf O O O O Hf O Hf O O Hf O O Ti O O O O O Ti Ti Ti O O O", "tags": "010011110010000101000110111100010010000011101100100010111111000110101101212112222211122112221222111211121121112222121111211121222112122222212111111111111111", "positions_angstrom": [[7.958, 3.794, 7.756], [7.733, 0.65, 10.108], [5.118, 6.359, 5.456], [9.864, 5.05, 6.205], [2.908, 9.749, 9.653], [0.82, 2.895, 9.9], [4.492, 4.093, 10.377], [8.617, 9.615, 12.215], [9.252, 0.925, 7.907], [0.346, 1.408, 5.774], [9.687, 8.887, 14.369], [6.62, 9.999, 7.77], [1.799, 3.466, 8.718], [5.679, 4.941, 7.545], [5.818, 0.955, 5.597], [3.78, 6.374, 12.134], [1.825, 1.175, 6.452], [8.378, 8.581, 13.489], [1.164, 7.209, 6.663], [4.845, 2.131, 6.148], [5.746, 4.946, 5.912], [5.988, 3.76, 9.775], [4.647, 3.339, 11.84], [1.703, 10.051, 6.457], [0.876, 1.381, 10.52], [5.574, 10.213, 12.167], [0.892, 7.423, 12.038], [8.141, 7.139, 12.84], [5.318, 7.782, 7.785], [0.31, 5.913, 7.237], [3.46, 8.271, 6.111], [0.196, 3.417, 13.956], [8.858, 8.914, 8.936], [5.643, 9.071, 8.719], [3.401, 9.038, 11.016], [2.117, 8.838, 8.536], [7.311, 4.863, 5.447], [4.976, 3.59, 5.396], [1.847, 2.175, 7.74], [2.095, 8.552, 6.938], [9.301, 7.421, 9.559], [1.195, 2.456, 17.33], [7.133, 2.651, 12.397], [9.296, 1.217, 6.278], [1.076, 8.983, 12.423], [3.276, 3.68, 9.394], [4.357, 10.012, 9.037], [9.771, 6.56, 8.262], [8.106, 6.557, 10.29], [6.4, 3.652, 8.229], [5.002, 7.804, 6.185], [8.697, 2.614, 5.702], [2.298, 6.76, 11.661], [8.28, 0.032, 5.728], [10.294, 0.273, 10.063], [5.696, 3.957, 14.256], [9.042, 4.695, 12.056], [8.951, 0.027, 9.215], [6.0, 3.782, 12.645], [5.998, 8.568, 10.22], [6.719, 10.214, 6.132], [3.318, 1.574, 5.874], [5.481, 2.404, 7.658], [0.591, 1.488, 12.096], [4.386, 1.474, 15.747], [8.514, 4.124, 6.259], [2.26, 0.662, 10.064], [6.064, 8.851, 5.508], [7.994, 5.915, 11.788], [-0.036, 7.441, 10.693], [1.253, 4.799, 7.969], [4.957, 8.886, 11.476], [6.157, 2.424, 20.665], [4.229, 9.404, 18.197], [7.622, 2.422, 22.058], [2.436, 8.925, 17.892], [7.627, 2.095, 17.435], [0.904, 5.924, 20.668], [0.905, 9.429, 20.665], [0.907, 2.428, 20.675], [8.88, 9.438, 20.467], [3.668, 7.678, 22.424], [4.705, 2.693, 16.819], [1.229, 0.45, 14.779], [9.966, 4.235, 18.744], [6.474, 4.17, 22.487], [3.631, 9.439, 20.468], [7.284, 0.634, 12.002], [4.31, 5.635, 10.78], [3.667, 4.176, 22.434], [5.044, 7.673, 20.958], [7.627, 5.921, 22.056], [4.966, 7.649, 18.877], [1.23, 7.677, 22.477], [8.883, 2.425, 20.476], [5.038, 0.675, 20.957], [1.73, 9.375, 16.138], [8.2, 3.948, 14.703], [0.358, 6.522, 13.3], [10.288, 0.677, 20.96], [-0.028, 9.446, 16.859], [1.189, 2.436, 15.399], [9.194, 9.314, 18.29], [6.48, 7.672, 22.483], [3.862, 4.443, 15.131], [9.833, 2.364, 17.991], [7.627, 9.426, 22.054], [5.926, 2.418, 18.361], [5.168, 0.647, 18.791], [5.383, 4.259, 18.888], [2.377, 5.924, 22.054], [6.154, 9.424, 20.668], [2.375, 2.426, 22.062], [8.914, 4.176, 22.431], [10.064, 6.06, 16.301], [1.223, 0.674, 22.486], [5.088, 5.468, 16.395], [5.293, 8.571, 16.575], [10.119, 7.618, 18.833], [7.499, 4.972, 17.345], [8.914, 0.674, 22.432], [7.622, 7.478, 17.833], [1.909, 4.602, 15.508], [5.871, 6.042, 18.172], [6.471, 0.675, 22.483], [9.955, 0.603, 18.857], [3.665, 0.677, 22.43], [1.226, 4.178, 22.489], [10.292, 7.677, 20.955], [7.86, 0.985, 15.599], [0.043, 10.401, 13.236], [10.291, 4.174, 20.963], [9.654, 1.9, 16.008], [8.881, 5.927, 20.471], [8.919, 7.678, 22.424], [3.634, 5.922, 20.471], [2.376, 9.429, 22.052], [3.632, 2.429, 20.476], [5.039, 4.171, 20.962], [3.318, 2.383, 14.839], [6.155, 5.92, 20.672], [9.25, 5.982, 18.092], [7.806, 9.928, 16.875], [7.214, 6.69, 15.246], [9.093, 3.31, 13.271], [3.606, 0.188, 16.367], [7.183, 9.242, 14.408], [1.888, 7.554, 15.374], [3.674, 5.514, 13.503], [6.559, 5.222, 12.153], [6.935, 8.364, 16.119], [6.96, 4.999, 15.534], [0.858, 6.145, 15.03], [8.692, 1.215, 13.655], [4.82, 7.599, 12.448], [5.885, 1.157, 15.182]]}, "run_times": ["melt and quench of 2 cells with the learned potential PET-MAD, 64 runs (156 atoms): 2,020 to 5,730 s each on 4 vCPUs (AMD EPYC, Intel Xeon).", "r²SCAN relaxation, 128 runs (156 atoms): 102 to 724 s each on 16 vCPUs (AMD EPYC, Intel Xeon).", "HSE06 single point, 4 runs (156 atoms): 364 to 575 s each on 16 vCPUs (AMD EPYC)."]}